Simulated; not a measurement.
{"formula": "C17H17NO5", "space_group": "P-1", "property": "relaxed structure and formation energy", "method": {"name": "r²SCAN+rVV10", "program": "dft", "known_error": "On molecular and organic crystals with hydrogen in our tests, none with a Hubbard U, it put 14 formation energies 0.1 eV per atom below their measured enthalpies, and made volumes 5% too small, on average. Its competing phases and elements may have used any of our builds. Put on one zero, their energies agreed within 0.13 meV per atom in nine of ten, but about one magnetic run in fifty ended in another state."}, "notes": ["The hull is built from a list of measured and predicted phases of these elements, in the same method. Most of those were relaxed by a learned potential and then loosely by DFT, which in a few left the potential's cell as it was.", "The formation energy leaves out zero-point energy, which matters with so much hydrogen.", "The cohesive energy is relative to free atoms, and not to free molecules.", "An organic compound can lie far above the hull and still keep, since its bonds change only over high barriers.", "The groups are judged by their atoms' distances, and leave out bonds to metals.", "A label such as C1 counts that element's sites, in the structure's order.", "The formation energy is relative to graphite, H₂ molecules, O₂ molecules and N₂ molecules.", "Our list of phases has no other structure of this formula, so none was compared.", "In a crystal of molecules, the gap in r²SCAN+rVV10 was typically 35 to 45% narrower than by G₀W₀ in our tests."], "structure": {"cell": {"a": 7.807, "b": 9.692, "c": 10.501, "alpha": 71.18, "beta": 83.69, "gamma": 76.06}, "sites": [["C", "2i", -0.0081, 0.3241, 0.3497], ["C", "2i", 0.0254, 0.7057, 0.5141], ["C", "2i", 0.0812, 0.2915, 0.7038], ["C", "2i", 0.1047, 0.3155, 0.5581], ["C", "2i", 0.1415, 0.3755, 0.2745], ["C", "2i", 0.1821, 0.7634, 0.441], ["C", "2i", 0.1875, 0.8813, 0.8429], ["C", "2i", 0.2154, 0.2711, 0.9033], ["C", "2i", 0.2193, 0.7327, 0.923], ["C", "2i", 0.2474, 0.3667, 0.4865], ["C", "2i", 0.2681, 0.9714, 0.2844], ["C", "2i", 0.2849, 0.9221, 0.7227], ["C", "2i", 0.348, 0.6262, 0.8834], ["C", "2i", 0.401, 0.2151, 0.9518], ["C", "2i", 0.4143, 0.8156, 0.6838], ["C", "2i", 0.4176, 0.4514, 0.2787], ["C", "2i", 0.4475, 0.6667, 0.7641], ["H", "2i", 0.1049, 0.6926, 0.707], ["H", "2i", 0.0865, 0.9651, 0.8725], ["H", "2i", 0.133, 0.191, 0.9519], ["H", "2i", 0.1457, 0.6984, 0.0171], ["H", "2i", 0.1508, 0.3782, 0.9184], ["H", "2i", 0.2106, 0.0901, 0.2446], ["H", "2i", 0.2594, 0.0369, 0.6583], ["H", "2i", 0.2976, 0.9197, 0.2042], ["H", "2i", 0.3506, 0.3865, 0.5347], ["H", "2i", 0.3702, 0.511, 0.9471], ["H", "2i", 0.3881, 0.9523, 0.3374], ["H", "2i", 0.4025, 0.2092, 0.0571], ["H", "2i", 0.3668, 0.5439, 0.1909], ["H", "2i", 0.4556, 0.1046, 0.9411], ["H", "2i", 0.4864, 0.2889, 0.8939], ["H", "2i", 0.4894, 0.8487, 0.5899], ["H", "2i", 0.4747, 0.4943, 0.3444], ["O", "2i", 0.057, 0.7265, 0.2337], ["O", "2i", 0.135, 0.9081, 0.3747], ["O", "2i", 0.1691, 0.4009, 0.1526], ["O", "2i", 0.2272, 0.2908, 0.7595], ["O", "2i", 0.3314, 0.6886, 0.447], ["N", "2i", 0.2653, 0.3958, 0.3524]], "relaxed_in": "r²SCAN+rVV10", "before_relaxation": {"source": "a measured one from the Crystallography Open Database", "space_group": "P-1", "cell": {"a": 7.915, "b": 10.14, "c": 10.638, "alpha": 71.75, "beta": 82.95, "gamma": 75.93}, "sites": [["C", "2i", 0.001, 0.3265, 0.3495], ["C", "2i", 0.0184, 0.7005, 0.5172], ["C", "2i", 0.0892, 0.2984, 0.6966], ["C", "2i", 0.1125, 0.3186, 0.553], ["C", "2i", 0.1491, 0.3734, 0.2746], ["C", "2i", 0.1751, 0.7529, 0.4466], ["C", "2i", 0.1934, 0.8876, 0.8407], ["C", "2i", 0.2222, 0.2868, 0.8895], ["C", "2i", 0.2226, 0.7512, 0.9204], ["C", "2i", 0.2529, 0.3639, 0.4827], ["C", "2i", 0.2693, 0.9547, 0.3059], ["C", "2i", 0.2876, 0.9217, 0.7226], ["C", "2i", 0.3461, 0.6461, 0.883], ["C", "2i", 0.3875, 0.2111, 0.9426], ["C", "2i", 0.412, 0.8179, 0.6847], ["C", "2i", 0.4277, 0.4372, 0.2776], ["C", "2i", 0.4432, 0.6785, 0.7647], ["H", "2i", 0.0854, 0.6859, 0.6949], ["H", "2i", 0.1097, 0.9577, 0.8662], ["H", "2i", 0.1325, 0.2357, 0.9344], ["H", "2i", 0.1589, 0.7282, 0.0007], ["H", "2i", 0.1922, 0.3802, 0.9029], ["H", "2i", 0.2247, 0.0548, 0.2679], ["H", "2i", 0.2677, 0.0151, 0.6679], ["H", "2i", 0.3087, 0.9112, 0.2363], ["H", "2i", 0.3381, 0.3775, 0.5274], ["H", "2i", 0.364, 0.5529, 0.9379], ["H", "2i", 0.365, 0.9406, 0.3594], ["H", "2i", 0.3827, 0.2026, 0.0354], ["H", "2i", 0.3919, 0.5163, 0.1997], ["H", "2i", 0.4151, 0.118, 0.931], ["H", "2i", 0.4757, 0.2618, 0.8973], ["H", "2i", 0.4756, 0.8419, 0.6045], ["H", "2i", 0.4841, 0.471, 0.3337], ["O", "2i", 0.044, 0.7191, 0.2404], ["O", "2i", 0.1335, 0.8912, 0.3869], ["O", "2i", 0.1758, 0.3975, 0.1546], ["O", "2i", 0.2315, 0.3012, 0.748], ["O", "2i", 0.3202, 0.6797, 0.4497], ["N", "2i", 0.2734, 0.3901, 0.3495]]}}, "values": {"formation_energy_eV_per_atom": -0.273, "energy_above_hull_meV_per_atom": 198, "cohesive_energy_eV_per_atom": 5.02, "band_gap_eV": 3.26, "gap_is_direct": false, "least_direct_gap_eV": 3.29, "density_g_per_cm3": 1.44, "volume_Å3_per_atom": 9.12, "magnetic_order": "none", "covalent_groups_of_non_metals_per_formula_unit": {"C17H17NO5": 1}, "dimensions_of_bonding": 0, "is_polar": false, "nearest_neighbours_Å": {"C–H": 1.08, "C–O": 1.21, "C–N": 1.34, "C–C": 1.36}, "neighbours": {"C1, C7, C9, C12, C13 and C15": "1 H at 1.08 to 1.09 Å and 2 C at 1.36 to 1.44 Å (C–C–C 120 to 122°)", "C2, C4 and C17": "3 C at 1.36 to 1.51 Å", "C3 and C6": "2 O at 1.21 to 1.33 Å (124 to 125° apart) and 1 C at 1.47 to 1.50 Å", "C5": "1 O at 1.23 Å, 1 N at 1.42 Å and 1 C at 1.44 Å", "C8": "2 H at 1.09 Å (108° apart), 1 O at 1.46 Å and 1 C at 1.50 Å (O–C–C 107°)", "C10": "1 H at 1.08 Å, 1 N at 1.34 Å and 1 C at 1.38 Å (N–C–C 122°)", "C11": "3 H at 1.09 Å and 1 O at 1.44 Å", "C14": "3 H at 1.09 Å and 1 C at 1.50 Å", "C16": "2 H at 1.09 Å (109° apart), 1 N at 1.46 Å and 1 C at 1.51 Å (N–C–C 113°)", "H1, H2, H3, H4, H5, H6, H7, H8, H9, H10, H11, H12, H13, H14, H15, H16 and H17": "1 C at 1.08 to 1.09 Å", "O1, O3 and O5": "1 C at 1.21 to 1.23 Å", "O2 and O4": "2 C at 1.33 to 1.46 Å (116 to 117° apart)", "N": "3 C (1 at 1.34, 1 at 1.42 and 1 at 1.46 Å)"}, "lowest_mixture_of_other_formulas": [{"formula": "C", "share_of_atoms": 0.4}, {"formula": "H2O", "space_group": "R-3", "share_of_atoms": 0.3, "formation_energy_eV_per_atom": -1.067, "structure_is_from": "the Materials Project"}, {"formula": "NH3·H2O", "space_group": "Pbca", "share_of_atoms": 0.175, "formation_energy_eV_per_atom": -0.675}, {"formula": "CH4", "space_group": "I-43m", "share_of_atoms": 0.125, "formation_energy_eV_per_atom": -0.258, "structure_is_from": "the Materials Project"}], "energy_above_that_mixture_meV_per_atom": 198}, "measured": ["Measured at an unlisted temperature: a = 7.915 Å, b = 10.140 Å, c = 10.638 Å, α = 71.75°, β = 82.95° and γ = 75.93° (Chong et al., RSC Advances, 2013; COD 7239169). The relaxed volume is 7.1% smaller. In the measured cell, the relaxed fractional coordinates put every atom but H within 0.24 Å of its measured place, and every H within 0.44 Å. A measured place of H is often rough, above all where it was found with X-rays, which hardly see H and put it too near the atom that it is bonded to."], "notes_on_the_results": {"notes": ["DFT reaches this structure both by itself and after a learned potential has taken the relaxation's first steps. No distortion of lower symmetry was looked for, except any that an order of spins or orbitals brings, so the crystal may be unstable against one.", "Its volume ends 7% smaller than in the measured structure from which it began. The calculation leaves out thermal and zero-point expansion.", "The strongest bonds, judged by their lengths, form separate C₁₇H₁₇O₅N groups, and the shortest contact between those is H–H at 2.00 Å. Between atoms other than H it is O–N at 3.13 Å.", "No moments survive from a start with parallel spins.", "The band gap is indirect, from the zone-boundary point k = (0.5, 0, 0) to the zone-boundary point k = (0, 0.5, 0.5). The least direct gap lies at the zone-boundary point k = (0, 0.5, 0). Here k is in the reciprocal axes of the conventional cell."]}, "run_times": {"relaxation_and_ground_state": ["The learned potential PET-MAD, first guess at the structure, which DFT may not use (80 atoms): 39 s on 4 vCPUs (Intel Xeon).", "r²SCAN+rVV10 single point, 2 runs (80 atoms, 12 k-points, spin-polarised): 30 to 31 s each on 16 vCPUs (Intel Xeon).", "r²SCAN+rVV10 relaxation, 3 runs (80 atoms): from 28 s (8 k-points, 14 steps) to 52 s (60 k-points, 2 steps) on 16 vCPUs, summing to 2.1 min.", "r²SCAN+rVV10 single point with band energies, 2 runs (80 atoms, 18 k-points): 26 s (bands at 66 k-points) and 28 s (bands at 37 k-points) on 16 vCPUs (AMD EPYC).", "Together these used 66 vCPU-minutes."]}}